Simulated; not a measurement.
{"material": "amorphous Si₀.₆Pr₀.₄O₁.₈ on GaN", "family": "amorphous insulators on GaN and silicon carbide", "design": {"channel": "GaN", "host": "Si", "guest": "Pr", "share": 0.4, "nitrogen": 0}, "what": "one periodic stack of amorphous Si₀.₆Pr₀.₄O₁.₈ and GaN(0001), with two interfaces", "formula": "Ga120Pr16H18N120O81Si24", "method": "Quenched from the melt with the learned potential PET-MAD, and partly relaxed in r²SCAN (our DFT code) with the channel's inner planes held. The barriers use this stack's line-up, HSE06 edges for the channel, and dielectric-dependent PBE0 edges for the vibrating glass. The channel is two mirrored halves, whose backs are capped with hydrogen and face each other across a gap.", "check_against_measurements": {"summary": "Barriers for holes were compared with 18 photoemission values from three groups, mostly of simple oxides on GaN. A change of insulator within one group's values was 0.63 eV off, against 1.03 eV for predicting no change, but among the metal oxides alone it was hardly better than predicting no change. Barriers for electrons failed the same check (1.6 eV off, no better than no change), and oxynitrides, the interface's own dipole and the other properties are unchecked.", "properties": {"barrier for holes": {"bar": "missed, with an error in a change of 0.63 eV, where 0.5 was allowed and predicting no change gives 1.03", "least_change_taken_as_resolved": "0.65 eV"}}, "failed": {"barrier for electrons": "an error in a change of 1.63 eV, against a bar of 0.50 and 1.60 for predicting no change"}}, "known_limit": "Against 12 measured cases on GaN and SiC, ten of this method's conduction edges were within about 0.8 eV, as often high as low. MgO's was about 3 eV too low, and that of an oxide of Al and Ti 1.5 eV too high. So a change in the barrier for electrons between insulators was no better than predicting none. Where our DFT code holds a lanthanide's 4f shell in the core, it uses pslibrary's PAW files with an added f projector. That projector was set by agreement with VASP, so a repeat in VASP isn't wholly independent.", "caveats": ["The learned potential treated Pr as La. DFT has Pr with its 4f shell in the core, so the edges leave out any 4f levels.", "By our own rule, a cell is partly crystallised if its cations' strongest Bragg peak is over half a perfect crystal's. Glassy ones have 0.15 to 0.4 of it, and some lie between.", "The hybrid's gaps of these glasses can miss those of real films by about 2 eV either way. Silica's is 9.9 eV against a measured 8.9 (Afanas'ev and Stesmans, 2000), and MgO's barriers on GaN are 2.3 eV for holes and 0.1 for electrons, against a measured 1.2 and 2.8 (Supardan and colleagues, 2019)."], "against_photoemission": "This very pair wasn't compared. In the check's SiO₂ on GaN, the barrier for holes is within 0.1 eV of the median of 2 series of measurements (whose values span 1.2 eV). This design may miss by another amount.", "quench_ps": 13.8, "partly_crystallised": false, "strongest_bragg_peak_of_the_cations": 0.182, "barriers_ev": {"electrons": 2.546, "holes": 1.496}, "r2scan_gap_at_one_k_point_ev": 2.197, "largest_force_left_ev_angstrom": 0.064, "structure_from_learned_potential": {"lattice_angstrom": [[9.567, 5.524, 0.0], [-9.567, 5.524, 0.0], [0.0, 0.0, 46.732]], "sites_fractional": [["Ga", 0.997, 0.493, 0.5992], ["Ga", 0.1652, 0.8207, 0.602], ["Ga", 0.0031, 0.0012, 0.6031], ["Ga", 0.1712, 0.3326, 0.5988], ["Ga", 0.3403, 0.6653, 0.5995], ["Ga", 0.328, 0.1594, 0.6014], ["Ga", 0.5004, 0.5007, 0.599], ["Ga", 0.6739, 0.836, 0.5978], ["Ga", 0.4982, 0.9983, 0.593], ["Ga", 0.6638, 0.34, 0.6004], ["Ga", 0.8351, 0.6672, 0.6004], ["Ga", 0.8272, 0.1623, 0.6033], ["N", 0.1695, 0.6597, 0.5868], ["N", 0.3275, 0.9901, 0.5865], ["N", 0.1662, 0.1616, 0.5862], ["N", 0.337, 0.5004, 0.5852], ["N", 0.5048, 0.8359, 0.585], ["N", 0.4933, 0.3297, 0.5867], ["N", 0.6687, 0.6649, 0.5854], ["N", 0.8388, 0.0051, 0.5873], ["N", 0.6652, 0.1702, 0.5885], ["N", 0.8328, 0.4995, 0.5861], ["N", 0.0036, 0.833, 0.5885], ["N", 0.9954, 0.3249, 0.5874], ["Ga", 0.1672, 0.6661, 0.5449], ["Ga", 0.3304, 0.9986, 0.5442], ["Ga", 0.1662, 0.1653, 0.545], ["Ga", 0.3339, 0.4998, 0.544], ["Ga", 0.5004, 0.8321, 0.5434], ["Ga", 0.4984, 0.3327, 0.5449], ["Ga", 0.6671, 0.6658, 0.5442], ["Ga", 0.8356, 0.0019, 0.5453], ["Ga", 0.669, 0.1692, 0.5446], ["Ga", 0.8334, 0.5006, 0.5446], ["Ga", 0.0005, 0.8339, 0.5458], ["Ga", 0.9993, 0.3318, 0.5453], ["N", 0.0, 0.5, 0.5311], ["N", 0.1667, 0.8333, 0.5311], ["N", 0.0, 0.0, 0.5311], ["N", 0.1667, 0.3333, 0.5311], ["N", 0.3333, 0.6667, 0.5311], ["N", 0.3333, 0.1667, 0.5311], ["N", 0.5, 0.5, 0.5311], ["N", 0.6667, 0.8333, 0.5311], ["N", 0.5, 0.0, 0.5311], ["N", 0.6667, 0.3333, 0.5311], ["N", 0.8333, 0.6667, 0.5311], ["N", 0.8333, 0.1667, 0.5311], ["Ga", 0.0, 0.5, 0.4892], ["Ga", 0.1667, 0.8333, 0.4892], ["Ga", 0.0, 0.0, 0.4892], ["Ga", 0.1667, 0.3333, 0.4892], ["Ga", 0.3333, 0.6667, 0.4892], ["Ga", 0.3333, 0.1667, 0.4892], ["Ga", 0.5, 0.5, 0.4892], ["Ga", 0.6667, 0.8333, 0.4892], ["Ga", 0.5, 0.0, 0.4892], ["Ga", 0.6667, 0.3333, 0.4892], ["Ga", 0.8333, 0.6667, 0.4892], ["Ga", 0.8333, 0.1667, 0.4892], ["N", 0.1667, 0.6667, 0.4755], ["N", 0.3333, 1.0, 0.4755], ["N", 0.1667, 0.1667, 0.4755], ["N", 0.3333, 0.5, 0.4755], ["N", 0.5, 0.8333, 0.4755], ["N", 0.5, 0.3333, 0.4755], ["N", 0.6667, 0.6667, 0.4755], ["N", 0.8333, 1.0, 0.4755], ["N", 0.6667, 0.1667, 0.4755], ["N", 0.8333, 0.5, 0.4755], ["N", 0.0, 0.8333, 0.4755], ["N", 1.0, 0.3333, 0.4755], ["Ga", 0.1667, 0.6667, 0.4337], ["Ga", 0.3333, 1.0, 0.4337], ["Ga", 0.1667, 0.1667, 0.4337], ["Ga", 0.3333, 0.5, 0.4337], ["Ga", 0.5, 0.8333, 0.4337], ["Ga", 0.5, 0.3333, 0.4337], ["Ga", 0.6667, 0.6667, 0.4337], ["Ga", 0.8333, 1.0, 0.4337], ["Ga", 0.6667, 0.1667, 0.4337], ["Ga", 0.8333, 0.5, 0.4337], ["Ga", 0.0, 0.8333, 0.4337], ["Ga", 1.0, 0.3333, 0.4337], ["N", 0.0, 0.5, 0.42], ["N", 0.1667, 0.8333, 0.42], ["N", 0.0, 0.0, 0.42], ["N", 0.1667, 0.3333, 0.42], ["N", 0.3333, 0.6667, 0.42], ["N", 0.3333, 0.1667, 0.42], ["N", 0.5, 0.5, 0.42], ["N", 0.6667, 0.8333, 0.42], ["N", 0.5, 0.0, 0.42], ["N", 0.6667, 0.3333, 0.42], ["N", 0.8333, 0.6667, 0.42], ["N", 0.8333, 0.1667, 0.42], ["Ga", 0.0, 0.5, 0.3781], ["Ga", 0.1667, 0.8333, 0.3781], ["Ga", 0.0, 0.0, 0.3781], ["Ga", 0.1667, 0.3333, 0.3781], ["Ga", 0.3333, 0.6667, 0.3781], ["Ga", 0.3333, 0.1667, 0.3781], ["Ga", 0.5, 0.5, 0.3781], ["Ga", 0.6667, 0.8333, 0.3781], ["Ga", 0.5, 0.0, 0.3781], ["Ga", 0.6667, 0.3333, 0.3781], ["Ga", 0.8333, 0.6667, 0.3781], ["Ga", 0.8333, 0.1667, 0.3781], ["N", 0.1667, 0.6667, 0.3644], ["N", 0.3333, 1.0, 0.3644], ["N", 0.1667, 0.1667, 0.3644], ["N", 0.3333, 0.5, 0.3644], ["N", 0.5, 0.8333, 0.3644], ["N", 0.5, 0.3333, 0.3644], ["N", 0.6667, 0.6667, 0.3644], ["N", 0.8333, 1.0, 0.3644], ["N", 0.6667, 0.1667, 0.3644], ["N", 0.8333, 0.5, 0.3644], ["N", 0.0, 0.8333, 0.3644], ["N", 1.0, 0.3333, 0.3644], ["H", 0.3333, 1.0, 0.3426], ["H", 0.1667, 0.1667, 0.3426], ["H", 0.3333, 0.5, 0.3426], ["H", 0.5, 0.8333, 0.3426], ["H", 0.6667, 0.6667, 0.3426], ["H", 0.6667, 0.1667, 0.3426], ["H", 0.8333, 0.5, 0.3426], ["H", 0.0, 0.8333, 0.3426], ["H", 1.0, 0.3333, 0.3426], ["Ga", 0.9943, 0.4925, 0.9997], ["Ga", 0.1695, 0.8357, 0.0004], ["Ga", 0.9989, 0.9978, 0.9993], ["Ga", 0.1653, 0.3289, 0.9981], ["Ga", 0.3217, 0.6608, 0.999], ["Ga", 0.3349, 0.1727, 0.0], ["Ga", 0.5055, 0.5043, 0.0038], ["Ga", 0.6729, 0.8308, 0.0018], ["Ga", 0.5018, 0.9935, 0.9979], ["Ga", 0.6667, 0.3317, 0.002], ["Ga", 0.8376, 0.6641, 0.9985], ["Ga", 0.8353, 0.1641, 0.0024], ["N", 0.1589, 0.6632, 0.0145], ["N", 0.3406, 0.0056, 0.0124], ["N", 0.1665, 0.1653, 0.0137], ["N", 0.3317, 0.4977, 0.0118], ["N", 0.4973, 0.8253, 0.0123], ["N", 0.5018, 0.3352, 0.0153], ["N", 0.6731, 0.665, 0.0156], ["N", 0.8342, 0.9982, 0.0152], ["N", 0.6653, 0.1622, 0.0129], ["N", 0.8314, 0.4968, 0.0146], ["N", 0.0011, 0.8335, 0.0128], ["N", 0.0029, 0.3324, 0.0141], ["Ga", 0.165, 0.666, 0.0556], ["Ga", 0.3348, 0.0013, 0.0549], ["Ga", 0.1665, 0.1666, 0.0552], ["Ga", 0.332, 0.4994, 0.0551], ["Ga", 0.4994, 0.8322, 0.0549], ["Ga", 0.5001, 0.3331, 0.0564], ["Ga", 0.6686, 0.6667, 0.0565], ["Ga", 0.8342, 0.9997, 0.0562], ["Ga", 0.6661, 0.1656, 0.0554], ["Ga", 0.8336, 0.5004, 0.0557], ["Ga", 0.9998, 0.8333, 0.0549], ["Ga", 0.0011, 0.3341, 0.0556], ["N", 0.0, 0.5, 0.0693], ["N", 0.1667, 0.8333, 0.0693], ["N", 0.0, 0.0, 0.0693], ["N", 0.1667, 0.3333, 0.0693], ["N", 0.3333, 0.6667, 0.0693], ["N", 0.3333, 0.1667, 0.0693], ["N", 0.5, 0.5, 0.0693], ["N", 0.6667, 0.8333, 0.0693], ["N", 0.5, 0.0, 0.0693], ["N", 0.6667, 0.3333, 0.0693], ["N", 0.8333, 0.6667, 0.0693], ["N", 0.8333, 0.1667, 0.0693], ["Ga", 0.0, 0.5, 0.1111], ["Ga", 0.1667, 0.8333, 0.1111], ["Ga", 0.0, 0.0, 0.1111], ["Ga", 0.1667, 0.3333, 0.1111], ["Ga", 0.3333, 0.6667, 0.1111], ["Ga", 0.3333, 0.1667, 0.1111], ["Ga", 0.5, 0.5, 0.1111], ["Ga", 0.6667, 0.8333, 0.1111], ["Ga", 0.5, 0.0, 0.1111], ["Ga", 0.6667, 0.3333, 0.1111], ["Ga", 0.8333, 0.6667, 0.1111], ["Ga", 0.8333, 0.1667, 0.1111], ["N", 0.1667, 0.6667, 0.1248], ["N", 0.3333, 1.0, 0.1248], ["N", 0.1667, 0.1667, 0.1248], ["N", 0.3333, 0.5, 0.1248], ["N", 0.5, 0.8333, 0.1248], ["N", 0.5, 0.3333, 0.1248], ["N", 0.6667, 0.6667, 0.1248], ["N", 0.8333, 1.0, 0.1248], ["N", 0.6667, 0.1667, 0.1248], ["N", 0.8333, 0.5, 0.1248], ["N", 0.0, 0.8333, 0.1248], ["N", 1.0, 0.3333, 0.1248], ["Ga", 0.1667, 0.6667, 0.1667], ["Ga", 0.3333, 1.0, 0.1667], ["Ga", 0.1667, 0.1667, 0.1667], ["Ga", 0.3333, 0.5, 0.1667], ["Ga", 0.5, 0.8333, 0.1667], ["Ga", 0.5, 0.3333, 0.1667], ["Ga", 0.6667, 0.6667, 0.1667], ["Ga", 0.8333, 1.0, 0.1667], ["Ga", 0.6667, 0.1667, 0.1667], ["Ga", 0.8333, 0.5, 0.1667], ["Ga", 0.0, 0.8333, 0.1667], ["Ga", 1.0, 0.3333, 0.1667], ["N", 0.0, 0.5, 0.1804], ["N", 0.1667, 0.8333, 0.1804], ["N", 0.0, 0.0, 0.1804], ["N", 0.1667, 0.3333, 0.1804], ["N", 0.3333, 0.6667, 0.1804], ["N", 0.3333, 0.1667, 0.1804], ["N", 0.5, 0.5, 0.1804], ["N", 0.6667, 0.8333, 0.1804], ["N", 0.5, 0.0, 0.1804], ["N", 0.6667, 0.3333, 0.1804], ["N", 0.8333, 0.6667, 0.1804], ["N", 0.8333, 0.1667, 0.1804], ["Ga", 0.0, 0.5, 0.2223], ["Ga", 0.1667, 0.8333, 0.2223], ["Ga", 0.0, 0.0, 0.2223], ["Ga", 0.1667, 0.3333, 0.2223], ["Ga", 0.3333, 0.6667, 0.2223], ["Ga", 0.3333, 0.1667, 0.2223], ["Ga", 0.5, 0.5, 0.2223], ["Ga", 0.6667, 0.8333, 0.2223], ["Ga", 0.5, 0.0, 0.2223], ["Ga", 0.6667, 0.3333, 0.2223], ["Ga", 0.8333, 0.6667, 0.2223], ["Ga", 0.8333, 0.1667, 0.2223], ["N", 0.1667, 0.6667, 0.236], ["N", 0.3333, 1.0, 0.236], ["N", 0.1667, 0.1667, 0.236], ["N", 0.3333, 0.5, 0.236], ["N", 0.5, 0.8333, 0.236], ["N", 0.5, 0.3333, 0.236], ["N", 0.6667, 0.6667, 0.236], ["N", 0.8333, 1.0, 0.236], ["N", 0.6667, 0.1667, 0.236], ["N", 0.8333, 0.5, 0.236], ["N", 0.0, 0.8333, 0.236], ["N", 1.0, 0.3333, 0.236], ["H", 0.3333, 1.0, 0.2578], ["H", 0.1667, 0.1667, 0.2578], ["H", 0.3333, 0.5, 0.2578], ["H", 0.5, 0.8333, 0.2578], ["H", 0.6667, 0.6667, 0.2578], ["H", 0.6667, 0.1667, 0.2578], ["H", 0.8333, 0.5, 0.2578], ["H", 0.0, 0.8333, 0.2578], ["H", 1.0, 0.3333, 0.2578], ["O", 0.3448, 0.8088, 0.9197], ["O", 0.5914, 0.9609, 0.6785], ["Si", 0.1397, 0.0544, 0.8622], ["O", 0.7906, 0.2007, 0.8743], ["O", 0.7198, 0.9534, 0.8421], ["Si", 0.2442, 0.5619, 0.7023], ["Si", 0.3658, 0.508, 0.8507], ["O", 0.5583, 0.0606, 0.8409], ["O", 0.0444, 0.872, 0.7591], ["O", 0.2242, 0.8055, 0.7439], ["Si", 0.9142, 0.5524, 0.9412], ["O", 0.5474, 0.5514, 0.6413], ["O", 0.6158, 0.5102, 0.8085], ["O", 0.2242, 0.0817, 0.8331], ["Si", 0.8944, 0.8548, 0.7468], ["Si", 0.5144, 0.3584, 0.951], ["Pr", 0.7796, 0.4113, 0.797], ["Pr", 0.8645, 0.4296, 0.7161], ["O", 0.8476, 0.1502, 0.9631], ["O", 0.0101, 0.0084, 0.6426], ["O", 0.6667, 0.23, 0.6835], ["O", 0.9312, 0.4423, 0.962], ["O", 0.6068, 0.9332, 0.7934], ["O", 0.3599, 0.2518, 0.9631], ["O", 0.427, 0.3205, 0.727], ["O", 0.8843, 0.3219, 0.7572], ["Pr", 0.0567, 0.8785, 0.6763], ["O", 0.495, 0.9633, 0.7268], ["Si", 0.6499, 0.2007, 0.8629], ["O", 0.8907, 0.8306, 0.7127], ["O", 0.4651, 0.5474, 0.7694], ["O", 0.8243, 0.656, 0.6405], ["Si", 0.6829, 0.5264, 0.6532], ["O", 0.7646, 0.7188, 0.7617], ["Si", 0.2689, 0.3024, 0.7199], ["O", 0.0543, 0.2445, 0.8013], ["O", 0.4982, 0.7108, 0.9404], ["O", 0.6992, 0.6921, 0.9137], ["O", 0.682, 0.8283, 0.6363], ["O", 0.2107, 0.854, 0.9623], ["O", 0.9011, 0.9943, 0.7597], ["Pr", 0.448, 0.2102, 0.6763], ["O", 0.6929, 0.3428, 0.8454], ["Si", 0.6698, 0.0361, 0.8207], ["Pr", 0.0426, 0.2146, 0.6658], ["Pr", 0.8155, 0.9361, 0.8881], ["O", 0.2144, 0.442, 0.8665], ["O", 0.1803, 0.2684, 0.7484], ["O", 0.5372, 0.9745, 0.9585], ["O", 0.3148, 0.4585, 0.7057], ["Si", 0.2125, 0.7339, 0.9436], ["O", 0.9582, 0.5957, 0.7578], ["O", 0.0166, 0.0969, 0.859], ["Si", 0.5266, 0.8464, 0.7055], ["Si", 0.3425, 0.9507, 0.7294], ["O", 0.9781, 0.4821, 0.638], ["O", 0.6308, 0.3152, 0.7541], ["O", 0.3298, 0.1151, 0.6385], ["Pr", 0.9944, 0.287, 0.8454], ["O", 0.8106, 0.4592, 0.9153], ["O", 0.2906, 0.9786, 0.6992], ["O", 0.93, 0.8675, 0.8137], ["O", 0.0065, 0.0286, 0.9607], ["Pr", 0.1187, 0.4255, 0.7711], ["Si", 0.0792, 0.6117, 0.6582], ["Pr", 0.7337, 0.2162, 0.9266], ["Si", 0.0858, 0.75, 0.7637], ["O", 0.666, 0.5023, 0.6872], ["O", 0.8013, 0.1494, 0.6441], ["O", 0.2264, 0.1258, 0.8906], ["O", 0.7296, 0.8082, 0.9659], ["O", 0.0018, 0.6336, 0.6856], ["O", 0.7721, 0.7281, 0.8557], ["O", 0.0388, 0.8808, 0.8671], ["Si", 0.9273, 0.7868, 0.8424], ["O", 0.1092, 0.4879, 0.7226], ["O", 0.0306, 0.4951, 0.8143], ["O", 0.1299, 0.3038, 0.9583], ["O", 0.5565, 0.5243, 0.9622], ["O", 0.9405, 0.6478, 0.8349], ["O", 0.2033, 0.7182, 0.8485], ["Si", 0.5029, 0.8584, 0.9338], ["O", 0.3452, 0.4379, 0.8182], ["O", 0.8626, 0.6413, 0.96], ["O", 0.369, 0.0803, 0.7517], ["O", 0.2072, 0.1877, 0.6949], ["Pr", 0.6682, 0.4989, 0.8812], ["O", 0.5608, 0.1776, 0.8912], ["Si", 0.0878, 0.6559, 0.8244], ["O", 0.1859, 0.5602, 0.6705], ["Pr", 0.4106, 0.8424, 0.8676], ["O", 0.842, 0.162, 0.7002], ["O", 0.7782, 0.1904, 0.8091], ["O", 0.0679, 0.6502, 0.9258], ["Pr", 0.267, 0.3214, 0.9094], ["O", 0.6388, 0.3773, 0.6381], ["Pr", 0.6014, 0.6163, 0.7249], ["Si", 0.6323, 0.6851, 0.9444], ["O", 0.4544, 0.6772, 0.8464], ["O", 0.6261, 0.3145, 0.9622], ["O", 0.2516, 0.6348, 0.9621], ["Pr", 0.6772, 0.7606, 0.8073], ["O", 0.4026, 0.6835, 0.6361], ["O", 0.1425, 0.7577, 0.7963], ["O", 0.6079, 0.9339, 0.9069], ["O", 0.965, 0.1554, 0.9153], ["Pr", 0.1233, 0.0903, 0.7913], ["Si", 0.9881, 0.156, 0.9495], ["Si", 0.4652, 0.2484, 0.7544], ["O", 0.5491, 0.7155, 0.6841], ["Pr", 0.7466, 0.0766, 0.7524], ["O", 0.3615, 0.7192, 0.7102], ["Si", 0.4612, 0.4473, 0.795], ["Si", 0.5432, 0.7027, 0.6498], ["O", 0.6344, 0.8455, 0.7292], ["Si", 0.7211, 0.1224, 0.6758], ["O", 0.1997, 0.3392, 0.6364], ["O", 0.4071, 0.2857, 0.7834], ["O", 0.4463, 0.4537, 0.8709], ["O", 0.1475, 0.7647, 0.6412], ["O", 0.5023, 0.3735, 0.9177]]}, "structure_after_r2scan": {"lattice_angstrom": [[9.567, 5.524, 0.0], [-9.567, 5.524, 0.0], [0.0, 0.0, 46.732]], "sites_fractional": [["Ga", 0.9959, 0.4944, 0.5994], ["Ga", 0.1644, 0.8222, 0.6021], ["Ga", 0.0031, 0.0004, 0.6033], ["Ga", 0.1655, 0.332, 0.6003], ["Ga", 0.3386, 0.6661, 0.5997], ["Ga", 0.3283, 0.1617, 0.6016], ["Ga", 0.5004, 0.5029, 0.5992], ["Ga", 0.6733, 0.8379, 0.5981], ["Ga", 0.4971, 0.9987, 0.5939], ["Ga", 0.6628, 0.3419, 0.6009], ["Ga", 0.8345, 0.6683, 0.6006], ["Ga", 0.8273, 0.1657, 0.6038], ["N", 0.1686, 0.661, 0.5868], ["N", 0.3269, 0.9914, 0.5867], ["N", 0.1655, 0.1636, 0.5867], ["N", 0.3341, 0.4989, 0.586], ["N", 0.5038, 0.8366, 0.585], ["N", 0.4935, 0.3322, 0.5866], ["N", 0.6683, 0.6669, 0.5855], ["N", 0.8389, 0.0072, 0.5876], ["N", 0.664, 0.1714, 0.5887], ["N", 0.8314, 0.5007, 0.5861], ["N", 0.0029, 0.8331, 0.5881], ["N", 0.9928, 0.3269, 0.587], ["Ga", 0.167, 0.6661, 0.5451], ["Ga", 0.3304, 0.9988, 0.5445], ["Ga", 0.1661, 0.166, 0.5455], ["Ga", 0.3333, 0.4992, 0.5447], ["Ga", 0.5003, 0.8324, 0.5436], ["Ga", 0.4985, 0.3331, 0.545], ["Ga", 0.6671, 0.6661, 0.5444], ["Ga", 0.8358, 0.0025, 0.5456], ["Ga", 0.6688, 0.1694, 0.5449], ["Ga", 0.8332, 0.5006, 0.5448], ["Ga", 0.0004, 0.8339, 0.5458], ["Ga", 0.999, 0.3321, 0.5454], ["N", 0.0, 0.5, 0.5311], ["N", 0.1667, 0.8333, 0.5311], ["N", 0.0, 0.0, 0.5311], ["N", 0.1667, 0.3333, 0.5311], ["N", 0.3333, 0.6667, 0.5311], ["N", 0.3333, 0.1667, 0.5311], ["N", 0.5, 0.5, 0.5311], ["N", 0.6667, 0.8333, 0.5311], ["N", 0.5, 0.0, 0.5311], ["N", 0.6667, 0.3333, 0.5311], ["N", 0.8333, 0.6667, 0.5311], ["N", 0.8333, 0.1667, 0.5311], ["Ga", 0.0, 0.5, 0.4892], ["Ga", 0.1667, 0.8333, 0.4892], ["Ga", 0.0, 0.0, 0.4892], ["Ga", 0.1667, 0.3333, 0.4892], ["Ga", 0.3333, 0.6667, 0.4892], ["Ga", 0.3333, 0.1667, 0.4892], ["Ga", 0.5, 0.5, 0.4892], ["Ga", 0.6667, 0.8333, 0.4892], ["Ga", 0.5, 0.0, 0.4892], ["Ga", 0.6667, 0.3333, 0.4892], ["Ga", 0.8333, 0.6667, 0.4892], ["Ga", 0.8333, 0.1667, 0.4892], ["N", 0.1667, 0.6667, 0.4755], ["N", 0.3333, 1.0, 0.4755], ["N", 0.1667, 0.1667, 0.4755], ["N", 0.3333, 0.5, 0.4755], ["N", 0.5, 0.8333, 0.4755], ["N", 0.5, 0.3333, 0.4755], ["N", 0.6667, 0.6667, 0.4755], ["N", 0.8333, 1.0, 0.4755], ["N", 0.6667, 0.1667, 0.4755], ["N", 0.8333, 0.5, 0.4755], ["N", 0.0, 0.8333, 0.4755], ["N", 1.0, 0.3333, 0.4755], ["Ga", 0.1667, 0.6667, 0.4337], ["Ga", 0.3333, 1.0, 0.4337], ["Ga", 0.1667, 0.1667, 0.4337], ["Ga", 0.3333, 0.5, 0.4337], ["Ga", 0.5, 0.8333, 0.4337], ["Ga", 0.5, 0.3333, 0.4337], ["Ga", 0.6667, 0.6667, 0.4337], ["Ga", 0.8333, 1.0, 0.4337], ["Ga", 0.6667, 0.1667, 0.4337], ["Ga", 0.8333, 0.5, 0.4337], ["Ga", 0.0, 0.8333, 0.4337], ["Ga", 1.0, 0.3333, 0.4337], ["N", 0.0, 0.5, 0.42], ["N", 0.1667, 0.8333, 0.42], ["N", 0.0, 0.0, 0.42], ["N", 0.1667, 0.3333, 0.42], ["N", 0.3333, 0.6667, 0.42], ["N", 0.3333, 0.1667, 0.42], ["N", 0.5, 0.5, 0.42], ["N", 0.6667, 0.8333, 0.42], ["N", 0.5, 0.0, 0.42], ["N", 0.6667, 0.3333, 0.42], ["N", 0.8333, 0.6667, 0.42], ["N", 0.8333, 0.1667, 0.42], ["Ga", 0.0, 0.5, 0.3781], ["Ga", 0.1667, 0.8333, 0.3781], ["Ga", 0.0, 0.0, 0.3781], ["Ga", 0.1667, 0.3333, 0.3781], ["Ga", 0.3333, 0.6667, 0.3781], ["Ga", 0.3333, 0.1667, 0.3781], ["Ga", 0.5, 0.5, 0.3781], ["Ga", 0.6667, 0.8333, 0.3781], ["Ga", 0.5, 0.0, 0.3781], ["Ga", 0.6667, 0.3333, 0.3781], ["Ga", 0.8333, 0.6667, 0.3781], ["Ga", 0.8333, 0.1667, 0.3781], ["N", 0.1667, 0.6667, 0.3644], ["N", 0.3333, 1.0, 0.3644], ["N", 0.1667, 0.1667, 0.3644], ["N", 0.3333, 0.5, 0.3644], ["N", 0.5, 0.8333, 0.3644], ["N", 0.5, 0.3333, 0.3644], ["N", 0.6667, 0.6667, 0.3644], ["N", 0.8333, 1.0, 0.3644], ["N", 0.6667, 0.1667, 0.3644], ["N", 0.8333, 0.5, 0.3644], ["N", 0.0, 0.8333, 0.3644], ["N", 1.0, 0.3333, 0.3644], ["H", 0.3333, 1.0, 0.3426], ["H", 0.1667, 0.1667, 0.3426], ["H", 0.3333, 0.5, 0.3426], ["H", 0.5, 0.8333, 0.3426], ["H", 0.6667, 0.6667, 0.3426], ["H", 0.6667, 0.1667, 0.3426], ["H", 0.8333, 0.5, 0.3426], ["H", 0.0, 0.8333, 0.3426], ["H", 1.0, 0.3333, 0.3426], ["Ga", 0.9944, 0.4942, 0.9991], ["Ga", 0.1708, 0.8385, 0.0001], ["Ga", 1.0, 0.0002, 0.9997], ["Ga", 0.1669, 0.331, 0.9976], ["Ga", 0.3229, 0.6639, 0.9988], ["Ga", 0.3355, 0.1748, 0.0001], ["Ga", 0.5067, 0.5075, 0.0035], ["Ga", 0.6741, 0.8331, 0.0017], ["Ga", 0.5029, 0.9966, 0.9977], ["Ga", 0.6663, 0.3345, 0.001], ["Ga", 0.839, 0.6673, 0.9984], ["Ga", 0.8358, 0.1661, 0.002], ["N", 0.1593, 0.6652, 0.0141], ["N", 0.3418, 0.008, 0.0125], ["N", 0.1676, 0.168, 0.0139], ["N", 0.3327, 0.5004, 0.0117], ["N", 0.4986, 0.8281, 0.0122], ["N", 0.5031, 0.3383, 0.0152], ["N", 0.6745, 0.6674, 0.0156], ["N", 0.8349, 0.0006, 0.0152], ["N", 0.6664, 0.1657, 0.0126], ["N", 0.8317, 0.4985, 0.0142], ["N", 0.0026, 0.8358, 0.0129], ["N", 0.0039, 0.3346, 0.0137], ["Ga", 0.1648, 0.6661, 0.0554], ["Ga", 0.335, 0.0016, 0.0548], ["Ga", 0.1666, 0.1671, 0.0552], ["Ga", 0.3319, 0.4996, 0.0549], ["Ga", 0.4994, 0.8325, 0.0548], ["Ga", 0.5004, 0.3335, 0.0563], ["Ga", 0.6688, 0.667, 0.0564], ["Ga", 0.8341, 0.0001, 0.0561], ["Ga", 0.6662, 0.1663, 0.0551], ["Ga", 0.8334, 0.5004, 0.0554], ["Ga", 0.0, 0.8336, 0.0549], ["Ga", 0.0013, 0.3344, 0.0553], ["N", 0.0, 0.5, 0.0693], ["N", 0.1667, 0.8333, 0.0693], ["N", 0.0, 0.0, 0.0693], ["N", 0.1667, 0.3333, 0.0693], ["N", 0.3333, 0.6667, 0.0693], ["N", 0.3333, 0.1667, 0.0693], ["N", 0.5, 0.5, 0.0693], ["N", 0.6667, 0.8333, 0.0693], ["N", 0.5, 0.0, 0.0693], ["N", 0.6667, 0.3333, 0.0693], ["N", 0.8333, 0.6667, 0.0693], ["N", 0.8333, 0.1667, 0.0693], ["Ga", 0.0, 0.5, 0.1111], ["Ga", 0.1667, 0.8333, 0.1111], ["Ga", 0.0, 0.0, 0.1111], ["Ga", 0.1667, 0.3333, 0.1111], ["Ga", 0.3333, 0.6667, 0.1111], ["Ga", 0.3333, 0.1667, 0.1111], ["Ga", 0.5, 0.5, 0.1111], ["Ga", 0.6667, 0.8333, 0.1111], ["Ga", 0.5, 0.0, 0.1111], ["Ga", 0.6667, 0.3333, 0.1111], ["Ga", 0.8333, 0.6667, 0.1111], ["Ga", 0.8333, 0.1667, 0.1111], ["N", 0.1667, 0.6667, 0.1248], ["N", 0.3333, 1.0, 0.1248], ["N", 0.1667, 0.1667, 0.1248], ["N", 0.3333, 0.5, 0.1248], ["N", 0.5, 0.8333, 0.1248], ["N", 0.5, 0.3333, 0.1248], ["N", 0.6667, 0.6667, 0.1248], ["N", 0.8333, 1.0, 0.1248], ["N", 0.6667, 0.1667, 0.1248], ["N", 0.8333, 0.5, 0.1248], ["N", 0.0, 0.8333, 0.1248], ["N", 1.0, 0.3333, 0.1248], ["Ga", 0.1667, 0.6667, 0.1667], ["Ga", 0.3333, 1.0, 0.1667], ["Ga", 0.1667, 0.1667, 0.1667], ["Ga", 0.3333, 0.5, 0.1667], ["Ga", 0.5, 0.8333, 0.1667], ["Ga", 0.5, 0.3333, 0.1667], ["Ga", 0.6667, 0.6667, 0.1667], ["Ga", 0.8333, 1.0, 0.1667], ["Ga", 0.6667, 0.1667, 0.1667], ["Ga", 0.8333, 0.5, 0.1667], ["Ga", 0.0, 0.8333, 0.1667], ["Ga", 1.0, 0.3333, 0.1667], ["N", 0.0, 0.5, 0.1804], ["N", 0.1667, 0.8333, 0.1804], ["N", 0.0, 0.0, 0.1804], ["N", 0.1667, 0.3333, 0.1804], ["N", 0.3333, 0.6667, 0.1804], ["N", 0.3333, 0.1667, 0.1804], ["N", 0.5, 0.5, 0.1804], ["N", 0.6667, 0.8333, 0.1804], ["N", 0.5, 0.0, 0.1804], ["N", 0.6667, 0.3333, 0.1804], ["N", 0.8333, 0.6667, 0.1804], ["N", 0.8333, 0.1667, 0.1804], ["Ga", 0.0, 0.5, 0.2223], ["Ga", 0.1667, 0.8333, 0.2223], ["Ga", 0.0, 0.0, 0.2223], ["Ga", 0.1667, 0.3333, 0.2223], ["Ga", 0.3333, 0.6667, 0.2223], ["Ga", 0.3333, 0.1667, 0.2223], ["Ga", 0.5, 0.5, 0.2223], ["Ga", 0.6667, 0.8333, 0.2223], ["Ga", 0.5, 0.0, 0.2223], ["Ga", 0.6667, 0.3333, 0.2223], ["Ga", 0.8333, 0.6667, 0.2223], ["Ga", 0.8333, 0.1667, 0.2223], ["N", 0.1667, 0.6667, 0.236], ["N", 0.3333, 1.0, 0.236], ["N", 0.1667, 0.1667, 0.236], ["N", 0.3333, 0.5, 0.236], ["N", 0.5, 0.8333, 0.236], ["N", 0.5, 0.3333, 0.236], ["N", 0.6667, 0.6667, 0.236], ["N", 0.8333, 1.0, 0.236], ["N", 0.6667, 0.1667, 0.236], ["N", 0.8333, 0.5, 0.236], ["N", 0.0, 0.8333, 0.236], ["N", 1.0, 0.3333, 0.236], ["H", 0.3333, 1.0, 0.2578], ["H", 0.1667, 0.1667, 0.2578], ["H", 0.3333, 0.5, 0.2578], ["H", 0.5, 0.8333, 0.2578], ["H", 0.6667, 0.6667, 0.2578], ["H", 0.6667, 0.1667, 0.2578], ["H", 0.8333, 0.5, 0.2578], ["H", 0.0, 0.8333, 0.2578], ["H", 1.0, 0.3333, 0.2578], ["O", 0.3514, 0.8196, 0.9191], ["O", 0.5927, 0.9731, 0.6788], ["Si", 0.1396, 0.0551, 0.861], ["O", 0.7968, 0.2133, 0.8751], ["O", 0.7214, 0.9619, 0.8427], ["Si", 0.2444, 0.5741, 0.7025], ["Si", 0.3616, 0.5118, 0.8501], ["O", 0.5623, 0.0716, 0.8434], ["O", 0.0406, 0.88, 0.7605], ["O", 0.2179, 0.8199, 0.7408], ["Si", 0.9198, 0.5627, 0.9407], ["O", 0.5447, 0.5572, 0.6415], ["O", 0.6115, 0.5168, 0.8073], ["O", 0.2139, 0.0714, 0.8311], ["Si", 0.8943, 0.8662, 0.7465], ["Si", 0.5097, 0.3633, 0.9505], ["Pr", 0.7835, 0.4249, 0.7968], ["Pr", 0.8651, 0.4338, 0.7166], ["O", 0.8499, 0.1548, 0.9627], ["O", 0.0083, 0.9964, 0.6427], ["O", 0.6644, 0.2421, 0.684], ["O", 0.9325, 0.4479, 0.9611], ["O", 0.6046, 0.9422, 0.7946], ["O", 0.3595, 0.2542, 0.9638], ["O", 0.4303, 0.3351, 0.727], ["O", 0.8828, 0.3294, 0.7581], ["Pr", 0.0672, 0.8795, 0.6776], ["O", 0.4969, 0.9754, 0.7275], ["Si", 0.6594, 0.219, 0.8634], ["O", 0.9005, 0.8461, 0.7124], ["O", 0.461, 0.557, 0.7687], ["O", 0.8225, 0.661, 0.6404], ["Si", 0.681, 0.5338, 0.6534], ["O", 0.7612, 0.7327, 0.7611], ["Si", 0.2727, 0.3195, 0.7202], ["O", 0.0489, 0.2482, 0.8011], ["O", 0.5039, 0.7225, 0.9398], ["O", 0.7024, 0.6992, 0.9133], ["O", 0.6779, 0.8343, 0.6365], ["O", 0.2158, 0.8619, 0.9622], ["O", 0.9043, 0.0093, 0.758], ["Pr", 0.4502, 0.2305, 0.6768], ["O", 0.7051, 0.3596, 0.845], ["Si", 0.6703, 0.0458, 0.8218], ["Pr", 0.0222, 0.1829, 0.6681], ["Pr", 0.8207, 0.9434, 0.887], ["O", 0.2112, 0.4497, 0.8662], ["O", 0.1828, 0.2813, 0.7485], ["O", 0.5417, 0.9833, 0.9585], ["O", 0.322, 0.4775, 0.7071], ["Si", 0.2192, 0.7436, 0.943], ["O", 0.9547, 0.6056, 0.7568], ["O", 0.0345, 0.1217, 0.8612], ["Si", 0.527, 0.8585, 0.7056], ["Si", 0.3457, 0.9663, 0.7288], ["O", 0.973, 0.4901, 0.6378], ["O", 0.6313, 0.3283, 0.755], ["O", 0.3319, 0.1251, 0.6387], ["Pr", 0.9943, 0.2973, 0.8445], ["O", 0.8145, 0.4722, 0.915], ["O", 0.3009, 0.9999, 0.6983], ["O", 0.9187, 0.8808, 0.8133], ["O", 0.0075, 0.0308, 0.9614], ["Pr", 0.1163, 0.4323, 0.7716], ["Si", 0.077, 0.6157, 0.6582], ["Pr", 0.7435, 0.2323, 0.9265], ["Si", 0.0853, 0.759, 0.7625], ["O", 0.6602, 0.5094, 0.6874], ["O", 0.7994, 0.1568, 0.6445], ["O", 0.2357, 0.114, 0.8889], ["O", 0.7311, 0.8115, 0.966], ["O", 0.9994, 0.6384, 0.6854], ["O", 0.7608, 0.7218, 0.8538], ["O", 0.0194, 0.8852, 0.8667], ["Si", 0.9173, 0.7915, 0.8405], ["O", 0.111, 0.5004, 0.7232], ["O", 0.0348, 0.505, 0.8144], ["O", 0.1321, 0.3059, 0.9579], ["O", 0.5583, 0.531, 0.9621], ["O", 0.944, 0.6633, 0.8308], ["O", 0.2044, 0.7345, 0.8478], ["Si", 0.5103, 0.8707, 0.9332], ["O", 0.3398, 0.4479, 0.817], ["O", 0.871, 0.6515, 0.9601], ["O", 0.3695, 0.0929, 0.7514], ["O", 0.2129, 0.2066, 0.6949], ["Pr", 0.6597, 0.4975, 0.8816], ["O", 0.578, 0.2172, 0.8917], ["Si", 0.0932, 0.6688, 0.823], ["O", 0.1856, 0.5694, 0.6707], ["Pr", 0.4142, 0.8478, 0.8674], ["O", 0.8423, 0.1788, 0.7004], ["O", 0.7764, 0.1998, 0.8098], ["O", 0.0743, 0.6584, 0.9256], ["Pr", 0.2542, 0.3085, 0.9052], ["O", 0.636, 0.384, 0.6383], ["Pr", 0.5977, 0.6262, 0.725], ["Si", 0.6342, 0.6916, 0.9438], ["O", 0.4544, 0.6816, 0.8467], ["O", 0.6256, 0.3218, 0.961], ["O", 0.258, 0.645, 0.9618], ["Pr", 0.6694, 0.765, 0.8075], ["O", 0.3989, 0.6876, 0.6363], ["O", 0.1529, 0.7611, 0.7937], ["O", 0.6159, 0.9482, 0.9066], ["O", 0.969, 0.1542, 0.9154], ["Pr", 0.1209, 0.0985, 0.7899], ["Si", 0.9901, 0.1578, 0.9496], ["Si", 0.4655, 0.2609, 0.7545], ["O", 0.5477, 0.7249, 0.6843], ["Pr", 0.7437, 0.083, 0.754], ["O", 0.3607, 0.7339, 0.7095], ["Si", 0.4568, 0.456, 0.7941], ["Si", 0.5396, 0.7084, 0.6502], ["O", 0.635, 0.8569, 0.729], ["Si", 0.7194, 0.1356, 0.6761], ["O", 0.1639, 0.334, 0.6381], ["O", 0.4006, 0.2935, 0.7831], ["O", 0.4368, 0.4478, 0.8691], ["O", 0.1475, 0.7696, 0.6413], ["O", 0.49, 0.3825, 0.9178]]}, "definitions": "The barrier for holes is the channel's valence edge less the insulator's, and that for electrons is the insulator's conduction edge less the channel's. By our own rule, the glass's valence edge passes over one filled level for every 20 anions, which in oxides usually puts it 0.2 to 0.7 eV under the highest, and with nitrogen can put it further. Its conduction edge passes over up to as many empty levels that are spread over fewer than ten atoms.", "run_times": ["r²SCAN and HSE06 on the channel's crystal in our DFT code (4 atoms): 11 s on 16 vCPUs (Intel Xeon).", "melt, quench and vibrations of the glass with PET-MAD, 6 runs (112 atoms): 1,250 to 3,687 s each on 4 vCPUs (AMD EPYC, Intel Xeon).", "r²SCAN relaxation of the glass in our DFT code, 6 runs (112 atoms): 266 to 708 s each on 16 vCPUs (Intel Xeon).", "levels of the glass in our DFT code, once with HSE06 and twice with dielectric-dependent PBE0, 6 runs (112 atoms): 241 to 460 s each on 16 vCPUs (AMD EPYC, Intel Xeon).", "melt and quench of the insulator on the channel with PET-MAD, 10 runs (289 atoms): 926 to 1,959 s each on 16 vCPUs (AMD EPYC, Intel Xeon).", "r²SCAN relaxation of the stack in our DFT code, 10 runs (379 atoms): 460 to 1,160 s each on 16 vCPUs (AMD EPYC, Intel Xeon)."]}